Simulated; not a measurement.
{"formula": "KNa2YSi6O15", "space_group": "Imma", "property": "phonon spectrum", "method": {"name": "harmonic phonons by finite displacements in r²SCAN", "program": "The DFT code for the forces and phonopy 4.13 for the interpolation, with our own scripts for the force constants and sums", "known_error": "In our tests of r²SCAN on insulators without moments, the highest optical frequency at Γ, without any longitudinal shift, was typically 1.3% from the measured one (91 crystals) and the entropy at 298 K 1.2% (62), with nine in ten within about 6 and 4%, but one soft polar mode was 30% too low."}, "notes": ["The force constants are from frozen waves at 5 distinct wavevectors, on a superlattice that is at least 17 Å across.", "The LO–TO splitting is from Born charges and ε∞ found by perturbation theory with r²SCAN.", "The optical frequencies at Γ are without the shift of the longitudinal modes.", "The sums over the modes are given whether or not the crystal survives to each temperature, and leave out anharmonicity and thermal expansion.", "An instability between the calculated wavevectors could be missed, as could a weak one to a uniform strain.", "The Debye temperature is that of a Debye spectrum with the same mean frequency, and can lie far from the usual one, which rests on the sound waves.", "The dispersion's lines are in the reciprocal axes of the conventional cell, and run from Γ up to the wave that doubles the primitive cell. A point with * is interpolated, which is least sure for the lowest branches, and can make a real mode imaginary. At ζ = 0 the longitudinal modes have their shift for that direction. Only the lowest and the highest modes are listed, and … stands for the rest.", "Wavevectors q are in the reciprocal axes of the conventional cell. After ≡ comes the shortest equivalent one.", "The remaining notes are on the crystal's structure and ground state.", "The gap in r²SCAN is typically 20 to 30% too narrow, by our tests."], "values": {"has_imaginary_modes": false, "highest_frequency_cm-1": 1179, "optical_frequencies_at_gamma_cm-1": [44, 61, 63, 74, 76, 84, 86, 87, 88, 96, 107, 110, 114, 114, 116, 125, 125, 134, 140, 142, 144, 148, 151, 156, 161, 164, 171, 175, 184, 186, 195, 195, 195, 198, 199, 205, 217, 218, 230, 234, 240, 241, 243, 245, 248, 251, 258, 263, 264, 267, 271, 281, 282, 282, 284, 287, 295, 296, 310, 312, 321, 328, 333, 333, 338, 341, 349, 353, 358, 371, 373, 377, 388, 404, 406, 409, 413, 414, 417, 419, 424, 429, 431, 433, 438, 438, 441, 445, 450, 479, 481, 486, 487, 496, 502, 552, 554, 555, 558, 596, 599, 621, 622, 632, 638, 665, 689, 717, 745, 750, 759, 760, 762, 774, 803, 804, 817, 924, 925, 944, 946, 964, 965, 980, 982, 1017, 1022, 1022, 1024, 1024, 1034, 1037, 1037, 1039, 1045, 1047, 1053, 1058, 1059, 1069, 1076, 1076, 1092, 1101, 1109, 1136, 1142], "highest_longitudinal_frequency_at_gamma_cm-1": 1176, "frequencies_at_zone_boundary_cm-1": {"q = (0, 0, 1) ≡ (0, 1, 0)": [42, 55, 58, 67, 72, 74, 78, 88, 90, 91, 102, 104, 107, 110, 111, 113, 118, 124, 126, 127, 132, 133, 142, 142, 144, 144, 145, 155, 162, 168, 171, 174, 176, 188, 190, 199, 201, 211, 211, 216, 227, 227, 229, 230, 236, 243, 246, 248, 251, 254, 265, 265, 274, 274, 278, 279, 280, 284, 288, 293, 309, 317, 321, 322, 332, 335, 336, 338, 341, 348, 350, 357, 360, 377, 379, 397, 402, 404, 407, 416, 417, 418, 424, 424, 428, 429, 434, 434, 438, 441, 445, 445, 470, 474, 497, 498, 501, 505, 550, 552, 553, 561, 596, 598, 621, 624, 640, 643, 670, 688, 717, 744, 746, 758, 759, 773, 775, 807, 808, 814, 924, 925, 943, 947, 964, 966, 981, 983, 1013, 1014, 1020, 1020, 1029, 1029, 1041, 1045, 1050, 1052, 1057, 1065, 1066, 1069, 1074, 1076, 1082, 1094, 1103, 1126, 1126, 1179], "q = (1/2, 0, 1/2)": [52, 63, 65, 71, 71, 76, 79, 82, 85, 92, 99, 106, 107, 109, 114, 114, 118, 122, 122, 126, 128, 131, 136, 137, 147, 154, 157, 157, 162, 163, 164, 177, 186, 191, 196, 201, 202, 208, 210, 213, 223, 226, 237, 239, 240, 241, 242, 251, 253, 263, 264, 267, 269, 274, 275, 280, 283, 285, 288, 290, 294, 306, 315, 316, 322, 324, 342, 344, 348, 354, 354, 357, 364, 366, 379, 385, 407, 409, 410, 414, 420, 421, 422, 423, 424, 429, 434, 436, 436, 446, 449, 451, 471, 485, 487, 499, 500, 501, 551, 551, 555, 557, 596, 597, 624, 630, 633, 636, 680, 686, 738, 738, 745, 754, 760, 773, 789, 795, 804, 808, 924, 925, 945, 946, 965, 965, 981, 982, 1016, 1020, 1021, 1021, 1026, 1036, 1038, 1040, 1048, 1050, 1051, 1066, 1067, 1068, 1070, 1077, 1089, 1105, 1105, 1106, 1151, 1158], "q = (0, 1/2, 1/2)": [53, 54, 58, 59, 63, 74, 77, 78, 82, 84, 92, 93, 97, 104, 106, 112, 118, 121, 123, 126, 132, 137, 139, 143, 143, 144, 158, 163, 168, 174, 176, 181, 185, 189, 190, 192, 198, 201, 211, 219, 224, 227, 230, 234, 240, 240, 244, 249, 253, 256, 265, 267, 273, 275, 277, 280, 282, 286, 287, 290, 305, 311, 313, 320, 324, 337, 338, 338, 347, 348, 354, 355, 369, 372, 387, 390, 406, 409, 410, 413, 416, 419, 419, 425, 427, 429, 435, 436, 437, 439, 442, 446, 482, 483, 488, 490, 500, 505, 552, 553, 556, 557, 596, 598, 624, 629, 630, 634, 680, 695, 718, 743, 751, 758, 765, 771, 776, 800, 802, 817, 924, 925, 944, 946, 964, 965, 981, 982, 1019, 1022, 1022, 1023, 1024, 1028, 1037, 1039, 1042, 1045, 1060, 1064, 1064, 1068, 1070, 1072, 1087, 1100, 1106, 1124, 1147, 1160], "q = (1/2, 1/2, 0)": [59, 59, 66, 66, 74, 74, 77, 77, 92, 92, 99, 99, 107, 107, 112, 112, 118, 118, 124, 124, 132, 132, 149, 149, 150, 150, 155, 155, 165, 165, 168, 168, 182, 182, 195, 195, 199, 199, 223, 223, 227, 227, 233, 233, 240, 240, 251, 251, 258, 258, 264, 264, 276, 276, 276, 276, 283, 283, 287, 287, 300, 300, 318, 318, 323, 323, 337, 337, 348, 348, 357, 357, 361, 361, 386, 386, 409, 409, 414, 414, 416, 416, 420, 420, 431, 431, 436, 436, 440, 440, 451, 451, 483, 483, 492, 492, 501, 501, 552, 552, 555, 555, 596, 596, 627, 627, 643, 643, 674, 674, 738, 738, 749, 749, 768, 768, 789, 789, 808, 808, 925, 925, 946, 946, 965, 965, 982, 982, 1019, 1019, 1025, 1025, 1028, 1028, 1045, 1045, 1046, 1046, 1055, 1055, 1065, 1065, 1078, 1078, 1093, 1093, 1110, 1110, 1152, 1152]}, "dispersion_cm-1": {"(ζ, 0, 0)": {"ζ = 0": [0, 0, 0, 44, 61, 63, 74, 76, 84, 86, 87, 88, 96, 107, 110, 114, 116, "…", 1101, 1109, 1136, 1142, 1142], "ζ = 1/2*": [55, 58, 64, 70, 73, 77, 84, 86, 89, 90, 97, 100, 101, 102, 103, "…", 1098, 1108, 1111, 1144, 1158], "ζ = 1": [42, 55, 58, 67, 72, 74, 78, 88, 90, 91, 102, 104, 107, 110, 111, "…", 1094, 1103, 1126, 1126, 1179]}, "(0, ζ, 0)": {"ζ = 0": [0, 0, 0, 44, 61, 74, 76, 76, 84, 86, 87, 88, 97, 107, 110, 114, 114, "…", 1101, 1103, 1136, 1142, 1176], "ζ = 1/2*": [41, 46, 58, 63, 63, 71, 77, 79, 88, 88, 94, 96, 99, 106, 110, 111, "…", 1098, 1102, 1131, 1135, 1178], "ζ = 1": [42, 55, 58, 67, 72, 74, 78, 88, 90, 91, 102, 104, 107, 110, 111, "…", 1094, 1103, 1126, 1126, 1179]}, "(0, 0, ζ)": {"ζ = 0": [0, 0, 0, 44, 61, 63, 74, 82, 84, 86, 87, 88, 96, 109, 110, 114, 114, "…", 1099, 1109, 1136, 1140, 1142], "ζ = 1/2*": [41, 53, 61, 63, 68, 75, 77, 80, 83, 84, 86, 91, 101, 102, 105, "…", 1099, 1109, 1120, 1145, 1157], "ζ = 1": [42, 55, 58, 67, 72, 74, 78, 88, 90, 91, 102, 104, 107, 110, 111, "…", 1094, 1103, 1126, 1126, 1179]}}, "density_of_states": {"bin_width_cm-1": 100, "percent_of_modes": [8, 16, 16, 10, 14, 5, 4, 5, 2, 5, 12, 3]}, "mean_frequency_cm-1": 478, "mean_frequency_by_element_cm-1": {"K": 98, "Na": 195, "Y": 197, "Si": 596, "O": 513}, "debye_temperature_of_the_mean_frequency_K": 918, "widest_gap_cm-1": 105, "branch_groups": [{"branches": 92, "range_cm-1": [0, 453], "kinetic_energy_percent": {"O": 58, "Si": 16, "Na": 13}}, {"branches": 6, "range_cm-1": [469, 506], "kinetic_energy_percent": {"O": 70, "Si": 28}}, {"branches": 4, "range_cm-1": [550, 562], "kinetic_energy_percent": {"O": 66, "Si": 33}}, {"branches": 2, "range_cm-1": [596, 599], "kinetic_energy_percent": {"O": 97}}, {"branches": 4, "range_cm-1": [621, 652], "kinetic_energy_percent": {"O": 54, "Si": 46}}, {"branches": 2, "range_cm-1": [665, 703], "kinetic_energy_percent": {"O": 51, "Si": 48}}, {"branches": 10, "range_cm-1": [717, 819], "kinetic_energy_percent": {"Si": 67, "O": 33}}, {"branches": 2, "range_cm-1": [924, 925], "kinetic_energy_percent": {"O": 79, "Si": 21}}, {"branches": 2, "range_cm-1": [943, 947], "kinetic_energy_percent": {"O": 78, "Si": 22}}, {"branches": 2, "range_cm-1": [964, 966], "kinetic_energy_percent": {"O": 80, "Si": 19}}, {"branches": 2, "range_cm-1": [980, 984], "kinetic_energy_percent": {"O": 77, "Si": 23}}, {"branches": 22, "range_cm-1": [1013, 1179], "kinetic_energy_percent": {"O": 69, "Si": 31}}], "zero_point_energy_meV_per_atom": 89.0, "vibrational_free_energy_meV_per_atom": {"50 K": 89, "100 K": 87, "200 K": 79, "298 K": 65, "600 K": -11, "1000 K": -164}, "vibrational_entropy_J_per_K_mol_atoms": {"50 K": 1.3, "100 K": 4.5, "200 K": 11.2, "298 K": 17.1, "600 K": 30.6, "1000 K": 42.2}, "isochoric_heat_capacity_J_per_K_mol_atoms": {"50 K": 2.7, "100 K": 6.9, "200 K": 12.8, "298 K": 16.5, "600 K": 21.6, "1000 K": 23.6}, "isochoric_specific_heat_at_298_K_J_per_g_K": 0.706, "mean_on_site_force_constant_N_per_m": {"K": 27, "Na": 58, "Y": 259, "Si": 765, "O": 351}, "rms_displacement_along_one_axis_at_298_K_Å": {"K": 0.168, "Na": 0.116, "Y": 0.071, "Si": 0.078, "O": 0.103}, "rms_displacement_along_one_axis_at_0_K_Å": {"K": 0.071, "Na": 0.066, "Y": 0.035, "Si": 0.043, "O": 0.06}, "rms_displacement_by_axis_at_298_K_Å": {"K": {"a": 0.12, "b": 0.219, "c": 0.149}, "Na": {"a": 0.123, "b": 0.112, "c": 0.113}, "Y": {"a": 0.069, "b": 0.072, "c": 0.071}, "Si": {"a": 0.08, "b": 0.076, "c": 0.078}, "O": {"a": 0.103, "b": 0.109, "c": 0.096}}}, "structure": {"cell": {"a": 8.567, "b": 14.973, "c": 10.611}, "sites": [["K", "4e", 0, 0.25, 0.1803], ["Na", "8g", 0.25, 0.508, 0.25], ["Y", "4a", 0, 0, 0], ["Si", "8h", 0, 0.15, 0.7154], ["Si", "16j", 0.1722, 0.1456, 0.4686], ["O", "4e", 0, 0.25, 0.7749], ["O", "8h", 0, 0.0724, 0.8163], ["O", "8h", 0, 0.1202, 0.408], ["O", "8i", 0.2043, 0.25, 0.429], ["O", "16j", 0.1526, 0.1391, 0.6218], ["O", "16j", 0.1906, 0.0862, 0.0847]], "relaxed_in": "r²SCAN", "starting_structure": "a calculated one from the Materials Project"}, "ground_state": {"method": "r²SCAN", "program": "dft", "energy_above_hull_meV_per_atom": 0, "magnetic_order": "none"}, "notes_on_the_results": {"notes": ["The zone's boundary is listed only where a wave doubles the cell. The softest mode there has 48% of its kinetic energy on O, 26% on Y and 21% on Si."]}, "run_times": {"this_property": ["r²SCAN single point, 191 runs: from 17 s (50 atoms, 32 k-points) to 2.2 min (100 atoms, 16 k-points) on 16 vCPUs, summing to 3.3 h.", "r²SCAN DFPT permittivity and Born charges with their ground state (50 atoms, 16 k-points, further k-points of its own for the field's response): 48 s on 16 vCPUs (Intel Xeon).", "phonopy, phonon spectrum and thermal properties from given force constants (50 atoms): 19 s on 4 vCPUs (AMD EPYC).", "phonopy, phonon density of states from given force constants (50 atoms): 8 s on 4 vCPUs (AMD EPYC).", "phonopy, phonon dispersion from given force constants (50 atoms): 2 s on 4 vCPUs (AMD EPYC).", "Together these used 53 vCPU-hours."]}}